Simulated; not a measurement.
{"formula": "KAsSe2", "space_group": "Cc", "property": "the gap's shift by zero-point motion and by warming, and its slope", "method": {"name": "the gap with temperature, starting from the crystal as relaxed in r²SCAN+rVV10", "program": "VASP 6.6.1; our DFT code; the learned potential PET-OMAD; the learned potential PET-MAD", "settings": {"functional": "r2SCAN"}, "run_in": "r²SCAN", "by_quantity": ["band gap: r²SCAN+rVV10's gap plus its shift to 300 K, by r²SCAN's harmonic phonons, and in part a learned potential's expansion of a structure that it relaxed and DFT didn't", "slope of the gap with temperature, zero-point shift of the gap: r²SCAN's harmonic phonons, and in part a learned potential's expansion of a structure that it relaxed and DFT didn't"], "in_general": "Second-order perturbation theory (Allen, Heine and Cardona, non-adiabatic) shifts the ground state's band edges by PBEsol's or r²SCAN's harmonic phonons, corrected for long polar waves. Thermal expansion comes from a learned potential, which relaxes the crystal itself, and its effect from the ground state's method. Anharmonicity, spin–orbit coupling and excitons are omitted. PBE's zero-point shifts mostly lie within 25% of measured ones (Miglio and others, 2020), and slopes are usually too gentle. A run that names no functional takes r²SCAN where the tool allows that for the crystal, and otherwise PBEsol. In our tests on 15 crystals, r²SCAN's zero-point shifts were 40% over measured ones at the median. PBEsol's shifts are ABINIT's or Quantum ESPRESSO 7.5's, with our own pseudopotentials. r²SCAN's are VASP's, from displaced supercells. Our scripts join the sums and work out α, the expansion, supercells' force constants and, outside ABINIT, the longest waves.", "caveats": ["It is sometimes given in P1, a subgroup of this structure's Cc."]}, "structure": {"cell": {"a": 7.72, "b": 10.449, "c": 12.673, "beta": 108.74}, "sites": [["K", "4a", 0, 0.028, 0], ["K", "4a", 0.0606, 0.2808, 0.7653], ["As", "4a", 0.014, 0.4275, 0.4419], ["As", "4a", 0.0683, 0.3412, 0.173], ["Se", "4a", 0.3057, 0.4881, 0.2085], ["Se", "4a", 0.3557, 0.2259, 0.004], ["Se", "4a", 0.3409, 0.0529, 0.7416], ["Se", "4a", 0.3773, 0.1285, 0.4764]], "relaxed_in": "r²SCAN+rVV10", "starting_structure": "a calculated one from the Materials Project"}, "values": {"zero-point_shift_of_the_gap_with_r²SCAN's_phonons_in_meV": -139, "shift_of_the_gap_at_300_K_from_the_static_crystal's_with_r²SCAN's_phonons_in_meV": -332, "change_of_the_gap_with_temperature_near_300_K_with_r²SCAN's_phonons_in_meV/K": -0.902, "change_of_the_gap_with_temperature_near_300_K_at_a_fixed_lattice_with_r²SCAN's_phonons_in_meV/K": -1.011, "zero-point_shift_of_the_gap_at_a_fixed_lattice_with_r²SCAN's_phonons_in_meV": -146, "shift_of_the_gap_at_300_K_at_a_fixed_lattice_with_r²SCAN's_phonons_in_meV": -374, "band_gap_at_300_K_with_r²SCAN's_phonons_in_eV": 1.44, "Fröhlich_coupling_α_of_the_more_strongly_coupled_carrier_with_r²SCAN's_phonons": 2.9}, "notes_on_the_results": {"notes": ["The gap with temperature, by the non-adiabatic theory of Allen, Heine and Cardona in VASP, with r²SCAN's electrons and harmonic phonons in the ground state's own cell. Between the ground state's band edges this calculation has a gap of 1.79 eV.", "At a fixed lattice, zero-point motion moves the valence edge (at a point near k = (0, 0.35, 0)) by +69 meV and the conduction edge (at a point near k = (0.05, 1, −0.21)) by −77, and so the gap by −146. At 300 K these are +187, −187 and −374 meV.", "For comparison, the long-range field of polar phonons alone would bind a hole by 52 meV (α = 2.9, with ⟨√m⟩² = 2.1 electron masses), and an electron by 30 meV (α = 1.7, with ⟨√m⟩² = 0.73 electron masses). That is Fröhlich's αħω, with ε∞ = 5.1, ε₀ = 7.9 and a mean polar phonon of 18 meV. The Born charges and ε∞ are by perturbation theory in our DFT code, with r²SCAN.", "The phonons' mean energy is 16 meV. The atoms' root mean square displacements along one axis at 0 and 300 K are, in pm: K 6.8 and 16.9; As 5.0 and 15.5; Se 5.3 and 16.0.", "The thermal expansion is by the quasi-harmonic approximation to first order, in the learned potential PET-OMAD, on a structure that the potential relaxed and DFT didn't. Put on the ground state's own cell, it changes the volume by +0.75% at 0 K and +4.11% at 300 K, by which temperature it has changed a by +0.07%, b by +3.30% and c by +0.47%. In r²SCAN+rVV10 that moves the gap by +7 and +42 meV, with a slope of +0.109 meV/K near 300 K. A second learned potential, PET-MAD, gives its own expansion, likewise of a structure that it relaxed, by which the gap in r²SCAN+rVV10 moves by +5 and +27 meV, with a slope of +0.070 meV/K. Such potentials' expansions are typically 10 to 20% off measurement, and they often err on which axis expands more.", "In all, the gap lies −139 meV from the static crystal's at 0 K, and −332 meV at 300 K. Near 300 K it changes by −0.902 meV/K: −1.011 by vibrations and +0.109 by expansion. With r²SCAN+rVV10's static gap of 1.77 eV, that leaves 1.44 eV at 300 K.", "The phonons were calculated in one supercell, of 64 atoms and with one wave vector for its electrons, and interpolated to a mesh of 12×12×6, with a correction for longer polar waves. Halving that mesh moves the shifts at 0 and 300 K by 16 and 3 meV, and the slope by 0.08 meV/K. The sum's broadening, of 20 meV, makes the polar phonons' part of the slope a tenth or two too steep. The interpolation has the atoms' dipoles but not their quadrupoles, which overstates the piezoelectric coupling to sound, and can steepen the gap's fall by a few hundredths of a meV/K. The conduction edge's shift was taken 0.09 Å⁻¹ from it, at the nearest point that the sums' meshes hold, which makes it less sure."], "on_the_method": {"caveats": ["A second learned potential, PET-MAD, gives its own expansion, likewise of a structure that it relaxed, by which the gap in r²SCAN+rVV10 moves by +5 and +27 meV, with a slope of +0.070 meV/K. Such potentials' expansions are typically 10 to 20% off measurement, and they often err on which axis expands more."]}}, "run_times": {"this_calculation": ["Our DFT code, r²SCAN single point (16 atoms, 45 k-points): 21 s on 4 vCPUs (Intel Xeon).", "Our DFT code, r²SCAN DFPT permittivity and Born charges with their ground state (16 atoms, 45 k-points, further k-points of its own for the field's response): 32 s on 16 vCPUs (AMD EPYC).", "The learned potential PET-OMAD, relaxation, and quasi-harmonic phonons in supercells (16-atom unit cell): 1.7 min on 16 vCPUs (AMD EPYC).", "Our DFT code, r²SCAN+rVV10 single point, 7 runs (16 atoms, 75 k-points): 16 to 29 s each on 16 vCPUs, summing to 2.6 min.", "Our DFT code, r²SCAN+rVV10 single point with band energies, 7 runs (16 atoms, bands at 50 k-points): from 21 s to 47 s (both of those: 24 k-points) on 16 vCPUs, summing to 3.7 min.", "Our DFT code, r²SCAN+rVV10 single point with band energies, 2 runs (16 atoms, 24 k-points, bands at 1 k-point): 13 s each on 4 vCPUs (AMD EPYC).", "The learned potential PET-MAD, relaxation, and quasi-harmonic phonons in supercells (16-atom unit cell): 1.9 min on 16 vCPUs (AMD EPYC)."]}}